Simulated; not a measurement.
{"material": "amorphous Cu₆₁Si₃₉", "nominal_atomic_percent": {"Cu": 61.0, "Si": 39.0}, "how_its_cells_were_made": "The learned potential PET-MAD-S 1.6 cooled 6 melts of about 100 atoms (starting temperature 1000 to 1100 K) at 11 to 12 K/ps, with its pressure corrected to DFT's, to 45% of their starting temperature, and then to 300 K in a few ps. VASP, in r²SCAN at one k-point, without spin, then relaxed each glass's atoms and volume at 0 K. So fast a quench leaves more disorder than a real glass has, and the composition may really crystallise or unmix.", "cell": "Number 6 of 6. One cell's values scatter about the glass's.", "atoms_in_the_cell": {"Cu": 62, "Si": 40}, "structure": {"method": "A learned potential's quench, relaxed in r²SCAN by VASP.", "cubic_cell_side_angstrom": 11.02, "positions_angstrom": {"Cu": [[10.96, 4.77, 7.16], [5.29, 5.19, 3.45], [1.45, 4.14, 0.15], [2.59, 1.27, 2.84], [8.7, 4.82, 6.09], [8.17, 2.8, 10.28], [6.57, 9.22, 10.05], [8.18, 5.18, 11.0], [10.03, 4.48, 3.31], [6.81, 1.56, 1.69], [4.43, 8.64, 6.01], [6.18, 3.97, 1.27], [4.31, 5.99, 5.82], [0.53, 6.46, 2.98], [1.01, 9.31, 3.92], [3.54, 9.66, 8.17], [6.72, 6.71, 9.65], [1.78, 4.12, 8.7], [7.63, 0.27, 6.18], [1.5, 0.23, 7.51], [0.13, 8.49, 1.74], [0.01, 2.58, 1.76], [8.18, 10.38, 8.4], [9.86, 8.18, 4.17], [3.43, 9.9, 3.72], [9.3, 2.06, 3.71], [1.73, 3.22, 6.38], [10.62, 10.96, 9.26], [5.41, 10.87, 0.61], [2.11, 10.53, 10.02], [1.61, 0.5, 5.01], [4.69, 5.54, 8.45], [10.06, 10.79, 4.81], [7.86, 2.64, 5.88], [0.9, 2.73, 4.1], [5.55, 1.84, 6.08], [2.98, 7.25, 7.62], [7.12, 1.7, 8.25], [9.9, 8.41, 8.43], [9.17, 1.05, 0.9], [7.53, 10.05, 1.55], [5.77, 2.1, 10.36], [3.73, 0.19, 6.19], [9.21, 6.85, 2.04], [6.83, 6.1, 7.28], [6.88, 8.92, 6.53], [9.73, 7.03, 10.59], [10.33, 4.43, 9.64], [4.46, 7.56, 3.59], [7.43, 3.88, 3.63], [8.78, 7.21, 6.27], [3.69, 4.33, 1.73], [3.76, 3.61, 10.3], [0.12, 2.29, 8.19], [0.3, 10.83, 0.79], [1.19, 6.72, 0.41], [6.84, 7.55, 2.8], [9.07, 9.55, 10.7], [0.72, 6.61, 8.8], [2.05, 1.68, 0.39], [0.39, 7.85, 6.35], [7.76, 9.79, 4.1]], "Si": [[2.84, 5.82, 3.77], [4.61, 2.02, 8.33], [4.19, 9.34, 10.39], [0.23, 0.65, 3.05], [2.36, 1.8, 9.06], [6.26, 7.16, 5.14], [5.64, 6.26, 1.15], [1.92, 5.7, 6.13], [2.18, 9.4, 5.98], [10.34, 2.75, 5.89], [8.27, 6.1, 4.05], [9.21, 9.4, 6.38], [1.28, 8.96, 8.28], [0.31, 8.82, 10.44], [3.15, 10.63, 1.28], [9.02, 6.04, 8.43], [5.63, 10.53, 4.99], [10.82, 2.12, 10.49], [10.43, 5.09, 0.98], [9.63, 10.01, 2.54], [2.4, 7.95, 2.44], [6.97, 1.39, 4.05], [4.31, 1.97, 1.15], [1.48, 4.33, 2.51], [9.91, 0.6, 7.07], [2.79, 5.89, 9.82], [7.45, 0.4, 10.4], [5.34, 8.01, 8.25], [3.33, 2.17, 4.94], [5.67, 10.69, 7.66], [7.6, 7.69, 0.55], [6.13, 4.39, 9.9], [5.02, 2.75, 3.28], [5.57, 9.61, 2.74], [6.21, 4.48, 5.62], [3.65, 7.35, 0.47], [8.61, 3.37, 1.61], [8.9, 3.39, 8.0], [10.57, 6.02, 5.11], [4.1, 3.74, 6.72]]}}, "density": {"method": "The volume that VASP's r²SCAN gave after the learned potential's quench.", "known_error": "Against 31 measured amorphous metals it was 3% high on average, and its root-mean-square error in a change was 9%.", "g_per_cm3": 6.28}, "resistivity": {"method": "Calculated by the Kubo–Greenwood formula, in r²SCAN without spin, by our plane-wave PAW DFT code, at 500 eV on a shifted 3×3×3 mesh. The formula's delta function is broadened to a half-width of 0.1 eV at 1/e of its height. The conductivity is averaged over the axes. The structure is VASP's relaxed one, with no thermal motion, so the temperature enters only by the Fermi function. Spin–orbit coupling, localisation beyond the cell, and a real sample's impurities, voids and surfaces are left out.", "known_error": "It narrowly missed our bar on 93 measured amorphous metals with under 40% of Mn, Fe and Co. It was about 10% low on average, and the root-mean-square error of the logarithm was 26% (32% among films), against 53% for one constant. By a split made afterwards, the 71 that are based on transition metals give 21% against 28%, with 83% of clearly different pairs in the right order, where our bar is 85%. All ten that measure over 300 µΩ cm came out at 0.4 to 0.7 of that. Only one of the 93 held nitrogen, and none was a boride or phosphide of an early transition metal.", "at_300_k_microohm_cm": 117.0, "at_other_broadenings_microohm_cm": {"0.05 eV": 133.0, "0.2 eV": 126.0, "0.4 eV": 130.0}, "notes_on_the_results": {"cautions": ["Among the checked alloys that were calculated at 100 to 200 µΩ cm, one constant did as well as this method (22%), so a small difference from another such alloy may not be real."]}}, "density_of_states": {"method": "Our sums over the same levels, in r²SCAN without spin, by our plane-wave PAW DFT code, each broadened by exp(−x²/s²) with s = 0.15 eV, and counting both spins.", "known_error": "It wasn't checked against measurements. A measured Sommerfeld coefficient is larger than the bare one, by the electrons' coupling to vibrations and spins.", "at_the_fermi_level_per_ev_and_atom": 0.28}, "run_times": ["r²SCAN ground state and Kubo–Greenwood sums in our DFT code (102 atoms): 166 s on 16 vCPUs (AMD EPYC)."]}